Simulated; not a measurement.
{"formula": "CaLaGa3S7", "space_group": "P2_1", "property": "infrared spectrum", "method": {"name": "r²SCAN, from the harmonic vibrations at Γ and the Born charges", "program": "dft", "known_error": "In our tests of r²SCAN on 200 measured infrared and Raman lines of 41 crystals, half of the frequencies were within 1.6% and nine in ten within 7%, soft ones worst, but no intensity was compared with a measurement."}, "notes": ["By symmetry, the optical modes are 35A + 34B, seen in both Raman and infrared spectra.", "Only a few kinds of bond are examined in naming a mode's motion, so it may also stretch others.", "The lines are at their harmonic, transverse frequencies. Stability away from Γ wasn't calculated. Intensities are areas, averaged over directions and for a mole of the formula as it's written. A relative one has the largest as 100. Brackets give the direction of the field that is absorbed. Only the main shares of the kinetic energy are given.", "The remaining notes are on the crystal's structure and ground state.", "The gap in r²SCAN is typically 20 to 30% too narrow, by our tests."], "structure": {"cell": {"a": 6.238, "b": 9.572, "c": 9.63, "beta": 88.98}, "sites": [["Ca", "2a", 0.0386, 0, 0.4218], ["La", "2a", -0.0022, 0.2984, 0.1021], ["Ga", "2a", 0.4534, 0.4969, 0.8986], ["Ga", "2a", 0.4632, 0.7924, 0.5996], ["Ga", "2a", 0.5077, 0.1473, 0.7578], ["S", "2a", 0.184, 0.292, 0.3908], ["S", "2a", 0.1927, 0.0032, 0.1079], ["S", "2a", 0.276, 0.9823, 0.683], ["S", "2a", 0.2497, 0.5739, 0.0856], ["S", "2a", 0.2729, 0.2959, 0.8565], ["S", "2a", 0.2773, 0.7439, 0.4042], ["S", "2a", 0.2954, 0.623, 0.7284]], "relaxed_in": "r²SCAN", "starting_structure": "a calculated one from the Materials Project"}, "values": {"infrared_active_lines": 69, "strongest_line_cm-1": 389, "its_intensity_km_per_mol": 800, "total_intensity_km_per_mol": 4664, "highest_polar_longitudinal_frequency_cm-1": 432, "lines": [{"frequency_cm-1": 48, "symmetry": "B (⊥ b)", "relative_intensity": 7, "raman_active": true, "kinetic_energy": "Ca 47%, S 43%"}, {"frequency_cm-1": 54, "symmetry": "B (⊥ b)", "relative_intensity": 0, "raman_active": true, "kinetic_energy": "S 55%, Ga 22%"}, {"frequency_cm-1": 55, "symmetry": "A (∥ b)", "relative_intensity": 0, "raman_active": true, "kinetic_energy": "S 41%, La 38%"}, {"frequency_cm-1": 57, "symmetry": "A (∥ b)", "relative_intensity": 0, "raman_active": true, "kinetic_energy": "Ca 32%, S 23%, Ga 23%"}, {"frequency_cm-1": 73, "symmetry": "A (∥ b)", "relative_intensity": 0, "raman_active": true, "kinetic_energy": "La 53%, Ga 20%, S 19%"}, {"frequency_cm-1": 76, "symmetry": "A (∥ b)", "relative_intensity": 0, "raman_active": true, "kinetic_energy": "S 38%, Ga 35%, La 18%"}, {"frequency_cm-1": 78, "symmetry": "B (⊥ b)", "relative_intensity": 0, "raman_active": true, "kinetic_energy": "Ga 55%, S 31%"}, {"frequency_cm-1": 80, "symmetry": "A (∥ b)", "relative_intensity": 3, "raman_active": true, "kinetic_energy": "La 45%, Ga 29%, S 26%"}, {"frequency_cm-1": 86, "symmetry": "B (⊥ b)", "relative_intensity": 3, "raman_active": true, "kinetic_energy": "La 50%, S 21%, Ga 19%"}, {"frequency_cm-1": 88, "symmetry": "A (∥ b)", "relative_intensity": 0, "raman_active": true, "kinetic_energy": "Ca 35%, Ga 28%, S 28%"}, {"frequency_cm-1": 90, "symmetry": "A (∥ b)", "relative_intensity": 0, "raman_active": true, "kinetic_energy": "Ca 38%, S 29%, Ga 25%"}, {"frequency_cm-1": 94, "symmetry": "B (⊥ b)", "relative_intensity": 2, "raman_active": true, "kinetic_energy": "La 50%, Ga 35%"}, {"frequency_cm-1": 100, "symmetry": "B (⊥ b)", "relative_intensity": 5, "raman_active": true, "kinetic_energy": "La 30%, Ga 29%, S 29%"}, {"frequency_cm-1": 102, "symmetry": "A (∥ b)", "relative_intensity": 2, "raman_active": true, "kinetic_energy": "Ga 40%, S 33%"}, {"frequency_cm-1": 106, "symmetry": "A (∥ b)", "relative_intensity": 0, "raman_active": true, "kinetic_energy": "S 41%, Ga 39%"}, {"frequency_cm-1": 109, "symmetry": "A (∥ b)", "relative_intensity": 0, "raman_active": true, "kinetic_energy": "Ga 52%, S 36%"}, {"frequency_cm-1": 111, "symmetry": "B (⊥ b)", "relative_intensity": 2, "raman_active": true, "kinetic_energy": "S 43%, Ga 39%"}, {"frequency_cm-1": 114, "symmetry": "B (⊥ b)", "relative_intensity": 5, "raman_active": true, "kinetic_energy": "S 40%, Ga 39%, La 19%"}, {"frequency_cm-1": 116, "symmetry": "A (∥ b)", "relative_intensity": 0, "raman_active": true, "kinetic_energy": "Ga 56%, S 31%"}, {"frequency_cm-1": 119, "symmetry": "B (⊥ b)", "relative_intensity": 0, "raman_active": true, "kinetic_energy": "Ga 55%, S 28%"}, {"frequency_cm-1": 129, "symmetry": "A (∥ b)", "relative_intensity": 1, "raman_active": true, "kinetic_energy": "S 52%, Ga 32%"}, {"frequency_cm-1": 139, "symmetry": "B (⊥ b)", "relative_intensity": 6, "raman_active": true, "kinetic_energy": "Ga 48%, S 41%"}, {"frequency_cm-1": 142, "symmetry": "A (∥ b)", "relative_intensity": 0, "raman_active": true, "kinetic_energy": "S 69%, Ga 25%"}, {"frequency_cm-1": 143, "symmetry": "B (⊥ b)", "relative_intensity": 0, "raman_active": true, "kinetic_energy": "S 69%, Ga 26%"}, {"frequency_cm-1": 149, "symmetry": "B (⊥ b)", "relative_intensity": 11, "raman_active": true, "kinetic_energy": "S 35%, Ca 31%, Ga 23%"}, {"frequency_cm-1": 153, "symmetry": "A (∥ b)", "relative_intensity": 0, "raman_active": true, "kinetic_energy": "S 73%, Ga 25%"}, {"frequency_cm-1": 154, "symmetry": "B (⊥ b)", "relative_intensity": 13, "raman_active": true, "kinetic_energy": "S 77%, Ga 18%"}, {"frequency_cm-1": 158, "symmetry": "A (∥ b)", "relative_intensity": 2, "raman_active": true, "kinetic_energy": "S 69%, Ga 21%"}, {"frequency_cm-1": 160, "symmetry": "B (⊥ b)", "relative_intensity": 9, "raman_active": true, "kinetic_energy": "S 57%, Ca 19%, Ga 18%"}, {"frequency_cm-1": 162, "symmetry": "A (∥ b)", "relative_intensity": 4, "raman_active": true, "kinetic_energy": "S 86%"}, {"frequency_cm-1": 166, "symmetry": "A (∥ b)", "relative_intensity": 8, "raman_active": true, "kinetic_energy": "S 60%, Ga 25%"}, {"frequency_cm-1": 168, "symmetry": "B (⊥ b)", "relative_intensity": 0, "raman_active": true, "kinetic_energy": "S 68%, Ga 26%"}, {"frequency_cm-1": 172, "symmetry": "A (∥ b)", "relative_intensity": 22, "raman_active": true, "kinetic_energy": "S 66%, Ga 16%"}, {"frequency_cm-1": 173, "symmetry": "B (⊥ b)", "relative_intensity": 10, "raman_active": true, "kinetic_energy": "S 56%, Ga 25%"}, {"frequency_cm-1": 177, "symmetry": "B (⊥ b)", "relative_intensity": 4, "raman_active": true, "kinetic_energy": "S 67%, Ca 18%"}, {"frequency_cm-1": 185, "symmetry": "B (⊥ b)", "relative_intensity": 21, "raman_active": true, "kinetic_energy": "S 67%, Ga 17%"}, {"frequency_cm-1": 189, "symmetry": "A (∥ b)", "relative_intensity": 7, "raman_active": true, "kinetic_energy": "S 74%"}, {"frequency_cm-1": 190, "symmetry": "B (⊥ b)", "relative_intensity": 36, "raman_active": true, "kinetic_energy": "S 61%, Ga 18%, Ca 17%"}, {"frequency_cm-1": 197, "symmetry": "A (∥ b)", "relative_intensity": 18, "raman_active": true, "kinetic_energy": "S 50%, Ga 24%, Ca 18%"}, {"frequency_cm-1": 203, "symmetry": "A (∥ b)", "relative_intensity": 12, "raman_active": true, "kinetic_energy": "S 70%, Ga 18%"}, {"frequency_cm-1": 208, "symmetry": "B (⊥ b)", "relative_intensity": 8, "raman_active": true, "kinetic_energy": "S 58%, Ca 28%"}, {"frequency_cm-1": 210, "symmetry": "A (∥ b)", "relative_intensity": 15, "raman_active": true, "kinetic_energy": "S 39%, Ga 31%, Ca 31%"}, {"frequency_cm-1": 223, "symmetry": "A (∥ b)", "relative_intensity": 10, "raman_active": true, "kinetic_energy": "S 69%, Ga 20%"}, {"frequency_cm-1": 226, "symmetry": "B (⊥ b)", "relative_intensity": 5, "raman_active": true, "kinetic_energy": "S 73%, Ga 20%"}, {"frequency_cm-1": 250, "symmetry": "B (⊥ b)", "relative_intensity": 6, "raman_active": true, "kinetic_energy": "S 60%, Ca 23%, Ga 16%"}, {"frequency_cm-1": 294, "symmetry": "A (∥ b)", "relative_intensity": 9, "raman_active": true, "kinetic_energy": "S 72%, Ga 25%", "motion": "stretches Ga–S"}, {"frequency_cm-1": 298, "symmetry": "B (⊥ b)", "relative_intensity": 0, "raman_active": true, "kinetic_energy": "S 84%, Ga 16%", "motion": "stretches Ga–S"}, {"frequency_cm-1": 299, "symmetry": "B (⊥ b)", "relative_intensity": 14, "raman_active": true, "kinetic_energy": "S 68%, Ga 30%", "motion": "stretches Ga–S"}, {"frequency_cm-1": 303, "symmetry": "B (⊥ b)", "relative_intensity": 14, "raman_active": true, "kinetic_energy": "S 77%, Ga 20%", "motion": "stretches Ga–S"}, {"frequency_cm-1": 303, "symmetry": "A (∥ b)", "relative_intensity": 2, "raman_active": true, "kinetic_energy": "S 78%, Ga 22%", "motion": "stretches Ga–S"}, {"frequency_cm-1": 306, "symmetry": "A (∥ b)", "relative_intensity": 0, "raman_active": true, "kinetic_energy": "S 74%, Ga 23%", "motion": "stretches Ga–S"}, {"frequency_cm-1": 316, "symmetry": "B (⊥ b)", "relative_intensity": 12, "raman_active": true, "kinetic_energy": "S 81%, Ga 18%", "motion": "stretches Ga–S"}, {"frequency_cm-1": 323, "symmetry": "A (∥ b)", "relative_intensity": 0, "raman_active": true, "kinetic_energy": "S 75%, Ga 25%", "motion": "stretches Ga–S"}, {"frequency_cm-1": 330, "symmetry": "A (∥ b)", "relative_intensity": 9, "raman_active": true, "kinetic_energy": "S 78%, Ga 22%", "motion": "stretches Ga–S"}, {"frequency_cm-1": 338, "symmetry": "B (⊥ b)", "relative_intensity": 11, "raman_active": true, "kinetic_energy": "S 80%, Ga 18%", "motion": "stretches Ga–S"}, {"frequency_cm-1": 350, "symmetry": "A (∥ b)", "relative_intensity": 42, "raman_active": true, "kinetic_energy": "S 81%, Ga 19%", "motion": "stretches Ga–S"}, {"frequency_cm-1": 355, "symmetry": "B (⊥ b)", "relative_intensity": 54, "raman_active": true, "kinetic_energy": "S 79%, Ga 21%", "motion": "stretches Ga–S"}, {"frequency_cm-1": 365, "symmetry": "B (⊥ b)", "relative_intensity": 4, "raman_active": true, "kinetic_energy": "S 79%, Ga 21%", "motion": "stretches Ga–S"}, {"frequency_cm-1": 367, "symmetry": "A (∥ b)", "relative_intensity": 11, "raman_active": true, "kinetic_energy": "S 79%, Ga 21%", "motion": "stretches Ga–S"}, {"frequency_cm-1": 373, "symmetry": "A (∥ b)", "relative_intensity": 0, "raman_active": true, "kinetic_energy": "S 83%, Ga 17%", "motion": "stretches Ga–S"}, {"frequency_cm-1": 377, "symmetry": "B (⊥ b)", "relative_intensity": 13, "raman_active": true, "kinetic_energy": "S 81%, Ga 19%", "motion": "stretches Ga–S"}, {"frequency_cm-1": 380, "symmetry": "A (∥ b)", "relative_intensity": 9, "raman_active": true, "kinetic_energy": "S 82%, Ga 18%", "motion": "stretches Ga–S"}, {"frequency_cm-1": 386, "symmetry": "A (∥ b)", "relative_intensity": 0, "raman_active": true, "kinetic_energy": "S 77%, Ga 23%", "motion": "stretches Ga–S"}, {"frequency_cm-1": 389, "symmetry": "B (⊥ b)", "relative_intensity": 100, "raman_active": true, "kinetic_energy": "S 64%, Ga 36%", "motion": "stretches Ga–S"}, {"frequency_cm-1": 395, "symmetry": "B (⊥ b)", "relative_intensity": 6, "raman_active": true, "kinetic_energy": "S 87%", "motion": "stretches Ga–S"}, {"frequency_cm-1": 416, "symmetry": "A (∥ b)", "relative_intensity": 2, "raman_active": true, "kinetic_energy": "S 82%, Ga 17%", "motion": "stretches Ga–S"}, {"frequency_cm-1": 418, "symmetry": "B (⊥ b)", "relative_intensity": 8, "raman_active": true, "kinetic_energy": "S 78%, Ga 22%", "motion": "stretches Ga–S"}, {"frequency_cm-1": 430, "symmetry": "A (∥ b)", "relative_intensity": 2, "raman_active": true, "kinetic_energy": "S 81%, Ga 19%", "motion": "stretches Ga–S"}, {"frequency_cm-1": 430, "symmetry": "B (⊥ b)", "relative_intensity": 0, "raman_active": true, "kinetic_energy": "S 81%, Ga 19%", "motion": "stretches Ga–S"}]}, "ground_state": {"method": "r²SCAN", "program": "dft", "energy_above_hull_meV_per_atom": 13, "magnetic_order": "none"}, "notes_on_the_results": {"notes": ["The Born charges, as means over directions and each element's atoms, are 2.60 for Ca, 4.02 for La, 2.63 for Ga and −2.07 for S. A line's dipole needn't follow from the mean Born charges, since their principal values run from 2.13 to 3.22 for Ca and from −2.96 to −1.14 for S."]}, "run_times": {"this_property": ["r²SCAN DFPT Γ-point phonons, permittivity and Born charges with their ground state (24 atoms, 24 k-points, further k-points of its own for the field's response): 3.7 min on 16 vCPUs (AMD EPYC)."]}}